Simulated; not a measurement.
{"formula": "SrCo3P2", "space_group": "C2/m", "property": "magnetic ground state among collinear orders", "method": {"name": "r²SCAN", "program": "dft", "known_error": "On metals of V to Ni other than oxides and halides in our tests, it told rightly whether a magnet has a net moment or is an antiferromagnet in 82 of 96, made strong magnets' net moments 14% too large on average, and gave moments to 13 of 22 that have no magnetic order. Its competing phases and elements may have used any of our builds. Put on one zero, their energies agreed within 0.13 meV per atom in nine of ten, but about one magnetic run in fifty ended in another state."}, "notes": ["The moments are spins alone, and a site's is that within a sphere whose radius is about 0.4 of its atom's shortest bond.", "A label such as Co1 counts that element's sites, in the structure's order.", "Moments that are too large can reverse the polarisation's sign, as they do in iron.", "r²SCAN puts the magnetic metals Cr, Fe and Co too low in energy beside many of their compounds, so one that has been made can seem unstable, most of all where that element is among its competing phases.", "In our tests r²SCAN made most magnetic metals' net moments too large, a few by over half. A weak moment can be several times too large, and even a large one may not be real."], "caution": "Some of these results are doubtful; see the notes after them.", "values": {"magnetic_order": "ferrimagnetic", "kind_of_order_is_decided_in_this_method": true, "net_moment_μB_per_formula_unit": 0.17, "magnetisation_T": 0.023, "site_moments_μB": {"Co1": 0.41, "Co2": -0.26, "Co3": -0.76, "Co4": 1.41, "Co5": -0.37}, "spin_polarisation_at_fermi_level_percent": -4, "list_of_orders": [{"order": "spins opposed in none of the Co4–Co4 pairs at 2.40 Å, all of the Co1–Co2 pairs at 2.57 Å, none of the Co3–Co3 pairs at 2.61 Å and none of the Co2–Co4 pairs at 4.68 Å (0.3 to 1.3 μB on only 7/9 of the Co)", "energy_meV_per_magnetic_atom": 0}, {"order": "spins opposed in none of the Co4–Co4 pairs at 2.40 Å, all of the Co4–Co5 pairs at 2.52 Å, all of the Co1–Co2 pairs at 2.57 Å and half of the Co2–Co4 pairs at 4.68 Å (0.2 to 1.4 μB on only 7/9 of the Co)", "energy_meV_per_magnetic_atom": 11.9}, {"order": "spins opposed in none of the Co4–Co4 pairs at 2.40 Å, all of the Co4–Co5 pairs at 2.52 Å and all of the Co3–Co3 pairs at 2.61 Å (0.3 to 1.4 μB on only 7/9 of the Co)", "energy_meV_per_magnetic_atom": 16.3}, {"order": "spins opposed in all of the Co4–Co4 pairs at 2.40 Å, none of the Co4–Co5 pairs at 2.52 Å, all of the Co1–Co2 pairs at 2.57 Å, none of the Co3–Co3 pairs at 2.61 Å and half of the Co2–Co4 pairs at 4.68 Å (0.2 to 1.3 μB on only 8/9 of the Co)", "energy_meV_per_magnetic_atom": 66}]}, "structure": {"cell": {"a": 15.581, "b": 3.682, "c": 9.369, "beta": 100.78}, "sites": [["Sr", "2a", 0, 0, 0], ["Sr", "4i", 0.1462, 0, 0.715], ["Co", "2d", 0, 0.5, 0.5], ["Co", "4i", 0.064, 0, 0.3595], ["Co", "4i", 0.2218, 0, 0.4031], ["Co", "4i", 0.3005, 0, 0.0026], ["Co", "4i", 0.3605, 0, 0.7708], ["P", "4i", 0.1995, 0, 0.1502], ["P", "4i", 0.3536, 0, 0.5371], ["P", "4i", 0.5011, 0, 0.2582]], "relaxed_in": "r²SCAN", "starting_structure": "a guess, made by putting other elements into a known structure and scaling its cell"}, "ground_state": {"method": "r²SCAN", "program": "dft", "energy_above_hull_meV_per_atom": 127}, "notes_on_the_results": {"notes": ["By their coarse meshes of k-points, the list's energies can be several meV off.", "The polarisation is averaged over about 0.1 eV, and is negative since it favours the minority spin.", "The crystal's relaxation moved far from the starting structure.", "Spins are parallel out to 3.68 Å, and opposed in all of the Co3–Co4 pairs at 4.16 Å and in all at 4.18 Å. That leaves out the Co atoms with smaller moments.", "This is the lowest state found from 56 collinear starts. The list's distances and energies, per magnetic atom, are from rougher runs with fewer k-points, on the structure relaxed from parallel spins. The order that ends lowest has none of Co4–Co4 at 2.40 Å, all of Co4–Co5 at 2.52 Å, all of Co1–Co2 at 2.57 Å, none of Co3–Co3 at 2.61 Å and all of Co2–Co4 at 4.68 Å opposed. Some spins of a parallel start turned over by themselves, so there is no relaxed parallel state to compare with. The list leaves out further states, from +19.9 up. The atoms that count as magnetic here are 4/9 of the Co."]}}